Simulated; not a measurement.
{"formula": "RuRhPdPt", "space_group": "P4mm", "property": "relaxed structure and formation energy", "method": {"name": "r²SCAN", "program": "dft", "known_error": "On alloys and other crystals with few anions or none in our tests, it missed measured formation enthalpies by 0.05 eV per atom and volumes by 1.5% on average. Its competing phases and elements may have used any of our builds. Put on one zero, their energies agreed within 0.13 meV per atom in nine of ten, but about one magnetic run in fifty ended in another state."}, "notes": ["A learned potential took the relaxation's first steps, and DFT finished it. No distortion of lower symmetry was looked for, except any that an order of spins or orbitals brings, so the crystal may be unstable against one.", "The values with spin–orbit coupling rest on a further run, with no atom moved. All the others leave it out.", "The hull is built from a list of measured and predicted phases of these elements, in the same method. Most of those were relaxed by a learned potential and then loosely by DFT, which in a few left the potential's cell as it was.", "In our tests the cohesive energies of 22 transition metals missed by 0.4 eV per atom on average, and a compound carries its elements' errors in proportion.", "The states at the Fermi level are averaged over about 0.1 eV.", "The formation energy is relative to hcp Ru, fcc Rh, fcc Pd (ferromagnetic in r²SCAN, unlike the real metal; the moments lower that metal by about 10 meV per Pd atom) and fcc Pt.", "Our list of phases has no other structure of this formula, so none was compared."], "values": {"formation_energy_eV_per_atom": -0.018, "energy_above_hull_meV_per_atom": 15, "cohesive_energy_eV_per_atom": 5.4, "band_gap_eV": 0.0, "states_at_fermi_level_per_eV_per_atom": 0.9, "unenhanced_sommerfeld_coefficient_mJ_per_K2_per_mol_of_atoms": 2.13, "density_g_per_cm3": 14.63, "volume_Å3_per_atom": 14.34, "magnetic_order": "none", "formation_energy_with_spin_orbit_eV_per_atom": -0.016, "band_gap_with_spin_orbit_eV": 0.0, "states_at_fermi_level_with_spin_orbit_per_eV_per_atom": 0.91, "dimensions_of_bonding": 3, "is_polar": true, "nearest_neighbours_Å": {"Ru–Rh": 2.61, "Pd–Pd": 2.71, "Pt–Pt": 2.71}, "neighbours": {"Ru": "4 Rh at 2.61 Å, 4 Ru at 2.71 Å and 4 Pt at 2.72 Å [cuboctahedron]", "Rh": "4 Ru at 2.61 Å, 4 Rh at 2.71 Å and 4 Pd at 2.78 Å [cuboctahedron]", "Pd": "4 Pd at 2.71 Å, 4 Rh at 2.78 Å and 4 Pt at 2.83 Å [cuboctahedron]", "Pt": "4 Pt at 2.71 Å, 4 Ru at 2.72 Å and 4 Pd at 2.83 Å [cuboctahedron]"}, "shortest_distances_of_other_pairs_Å": {"Rh–Pt": 3.7, "Ru–Pd": 3.78}, "lowest_mixture_of_other_formulas": [{"formula": "Pd3Pt", "space_group": "Cmmm", "share_of_atoms": 0.333, "formation_energy_eV_per_atom": -0.026, "structure_is_by_analogy": true}, {"formula": "Ru3Rh5Pt4", "space_group": "Pmm2", "share_of_atoms": 0.333, "formation_energy_eV_per_atom": -0.043, "structure_is_from": "our own calculations"}, {"formula": "RuRh2Pt", "space_group": "P4/mmm", "share_of_atoms": 0.222, "formation_energy_eV_per_atom": -0.04, "structure_is_from": "our own calculations"}, {"formula": "Ru", "share_of_atoms": 0.111}], "energy_above_that_mixture_meV_per_atom": 15}, "structure": {"cell": {"a": 2.713, "c": 7.792}, "sites": [["Ru", "1a", 0, 0, 0], ["Rh", "1b", 0.5, 0.5, 0.2273], ["Pd", "1a", 0, 0, 0.4857], ["Pt", "1b", 0.5, 0.5, 0.7521]], "relaxed_in": "r²SCAN", "before_relaxation": {"source": "a calculated one from the Alexandria database", "space_group": "P4mm", "cell": {"a": 2.741, "c": 7.858}, "sites": [["Ru", "1a", 0, 0, 0], ["Rh", "1b", 0.5, 0.5, 0.228], ["Pd", "1a", 0, 0, 0.4868], ["Pt", "1b", 0.5, 0.5, 0.7521]]}}, "notes_on_the_results": {"notes": ["No lower state came from starting with parallel or opposed spins."]}, "run_times": {"relaxation_and_ground_state": ["The learned potential PET-MAD, first guess at the structure, which DFT may not use (4 atoms): 8 s on 4 vCPUs (AMD EPYC).", "r²SCAN single point, 18 runs: from 7 s (4 atoms, 648 k-points, light settings) to 29 s (8 atoms, 400 k-points, spin-polarised, light settings) on 4 vCPUs (AMD EPYC), summing to 4.1 min.", "r²SCAN relaxation (4 atoms, 726 k-points, 6 steps): 13 s on 4 vCPUs (AMD EPYC).", "r²SCAN relaxation (4 atoms, 3,468 k-points, 5 steps): 15 s on 16 vCPUs (AMD EPYC).", "r²SCAN single point with band energies (4 atoms, 768 k-points, bands at 333 k-points): 22 s on 4 vCPUs (AMD EPYC).", "r²SCAN single point with density of states (4 atoms, 2,250 k-points): 23 s on 4 vCPUs (AMD EPYC).", "r²SCAN+SOC single point with density of states (4 atoms, 2,250 k-points): 18 s on 16 vCPUs (AMD EPYC).", "Together these used 30 vCPU-minutes."]}}